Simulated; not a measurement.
{"formula": "CaNiTi(PO4)3", "space_group": "R3c", "property": "band gap", "method": {"name": "HSE06, without phonons or spin–orbit coupling", "program": "dft", "known_error": "In our tests HSE06 and r²SCAN disagreed on which magnets are half-metals, as on Co₂MnSi and Co₂FeSi, and we have no test of one spin's gap against measurement."}, "notes": ["HSE06 exaggerates a metal's splitting of the spins, and can make a half-metal of one that really has no such gap, or no moments.", "The calculation keeps the crystal's symmetry, so it could miss a gap that needs orbitals or charges to order, or atoms to pair.", "The remaining notes are on the crystal's structure and ground state.", "r²SCAN+U can choose the wrong magnetic order, or give one to a crystal that really has none."], "caution": "Some of these results are doubtful; see the notes after them.", "values": {"band_gap_eV": 0.0, "gap_of_one_spin_eV": 4.26, "sizes_of_the_largest_moments_within_atomic_spheres_μB": {"Ni": 1.36}}, "structure": {"cell": {"a": 8.522, "c": 21.674}, "sites": [["Ca", "6a", 0, 0, -0.0005], ["Ni", "6a", 0, 0, 0.1426], ["Ti", "6a", 0, 0, 0.3507], ["P", "18b", 0.0441, 0.3791, 0.4127], ["O", "18b", 0.0275, 0.2087, 0.6873], ["O", "18b", 0.0304, 0.1909, 0.4125], ["O", "18b", 0.1541, 0.4722, 0.4714], ["O", "18b", 0.1682, 0.4792, 0.7483]], "relaxed_in": "r²SCAN+U (U = 2.4 eV on Ni and 1.4 eV on Ti)", "starting_structure": "a calculated one from the Materials Project"}, "ground_state": {"method": "r²SCAN+U", "program": "dft", "energy_above_hull_meV_per_atom": 64, "band_gap_eV": 0.0, "magnetic_order": "ferromagnetic"}, "notes_on_the_results": {"notes": ["Those differ slightly, which adds to the error of any difference between the runs, and can by itself fail a check.", "The valence and conduction bands overlap, by at least 0.07 eV.", "It is a half-metal in HSE06: the minority spin has a gap of 4.26 eV, with the Fermi level about 0.8 eV above the gap's lower edge.", "In r²SCAN+U it is a half-metal too.", "The remaining notes are on the crystal's structure and ground state.", "The gap depends on the magnetic order: on the k-points of the final runs in r²SCAN+U, an order with opposed spins at +5.3 meV per Ni has a gap of about 0.5 eV, where the given order has none.", "The crystal comes out as a metal with its U, which suits insulators: a U favours moments, and an order of charges or orbitals that would open a gap can be missed."]}, "run_times": {"this_property": ["HSE06 single point with band energies, 2 runs (36 atoms, 50 k-points, bands at 9 k-points, spin-polarised): 1.9 to 2.9 min each on 32 vCPUs (AMD EPYC).", "PBEsol+U single point, 5 runs (36 atoms, 9 k-points, spin-polarised): 14 to 43 s each on 4 vCPUs (Intel Xeon 6975P-C), summing to 2.0 min.", "PBEsol+U search for the lowest filling of the orbitals (36 atoms, 9 k-points, spin-polarised, light settings): 36 s on 4 vCPUs (Intel Xeon 6975P-C).", "PBEsol+U single point (36 atoms, 9 k-points, spin-polarised): 2.8 min on 4 vCPUs (Intel Xeon Platinum 8259CL).", "Together these used 3.0 vCPU-hours."]}}